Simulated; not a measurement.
{"formula": "CsHgBr3", "space_group": "P3_121", "property": "second-order optical susceptibility", "method": {"name": "r²SCAN perturbation theory to third order, for the electrons at low frequency with the ions held, on the structure from r²SCAN+rVV10", "program": "The DFT code, with our own scripts for the figures over directions", "known_error": "In our tests on 17 crystals with gaps over 1.5 eV in r²SCAN, a main entry was typically 15% from the one measured with infrared light and at worst 3 times it, in NaNO₂, and small entries were far rougher."}, "notes": ["The response has local fields but no excitons, and keeps r²SCAN's own gap, which is about 1.6 eV on its k-mesh, though a mesh can miss the band edges.", "d is half of χ⁽²⁾, in Voigt's notation with x along a and z along c. Symmetry, and Kleinman's at low frequency, gives the entries that aren't listed, and all change sign in the inverted crystal.", "A powder's d is Kurtz and Perry's root mean square over orientations, which ignores phase matching. The largest d is a size, without its sign.", "Miller's ratio is the powder's d over the cube of the mean linear susceptibility.", "The tests that give the known error had no compound of Hg.", "The values leave out spin–orbit coupling.", "The remaining notes are on the crystal's structure and ground state.", "The gap of a halide in r²SCAN+rVV10 is typically 25 to 35% too narrow, by our tests."], "structure": {"cell": {"a": 8, "c": 9.722}, "sites": [["Cs", "3a", 0.3018, 0, "1/3"], ["Hg", "3b", 0.3299, 0, "5/6"], ["Br", "3a", 0.7902, 0, "1/3"], ["Br", "6c", 0.2429, 0.7341, 0.0092]], "relaxed_in": "r²SCAN+rVV10", "starting_structure": "a calculated one from the Materials Cloud three-dimensional crystals database, as copied in the data set Massive Atomic Diversity"}, "values": {"powder_d_pm_per_V": 0.01, "largest_d_with_pump_and_harmonic_polarised_alike_pm_per_V": 0.01, "light_polarised_for_that_d": "along a", "d_pm_per_V": {"d11": 0.01}, "refractive_indices_for_light_polarised": {"across c": 1.983, "along c": 2.03}, "miller_ratio_pm_per_V": 0.0}, "ground_state": {"method": "r²SCAN+rVV10", "program": "dft", "energy_above_hull_meV_per_atom": 0, "magnetic_order": "none"}, "run_times": {"this_property": ["r²SCAN DFPT Raman tensors and χ⁽²⁾ with their ground state (15 atoms, 3×3×3 k-mesh, 48-point k-mesh for the density and further k-points of its own for the field's response): 5.7 min on 16 vCPUs (AMD EPYC)."]}}